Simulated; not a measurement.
{"film": "Mo", "face": "Mo(111)", "precursor": "Mo(PhEt)2", "co_reactants": ["O3"], "abbreviations": {"PhEt": "ethylbenzene, C8H10"}, "about": "A calculated cycle of thermal atomic layer deposition (ALD), in growth on one face of the film itself, so it says nothing of nucleation on another material. Its values are calculated, and use a measurement only where they say so. The precursor and the process may never have been tried, and volatility wasn't calculated. * marks an adsorbed species, (g) a gas and (s) a solid. Formulas show which atoms are joined, and no multiple bonds.", "caveat": "In rev-vdW-DF2's tests of this slab with Cl, CO and an adatom, a finer k-mesh than the energies' moved an energy of adsorption by up to 0.03 eV (1.5%), a wider cell (where the site was the same) by 0.010 eV (0.6%), and more held layers by 0.06 eV (3.7%), where the percentages are of those energies' mean size.", "series": ["Thermal ALD on Mo(111) with O3, in which the metal's precursor changes", "Thermal ALD on Mo(111) from Mo(PhEt)2, in which the co-reactant changes", "Thermal ALD from Mo(PhEt)2 and O3, in which the film or its face changes"], "conditions": "Mo(PhEt)2 at 10 Pa for 2 s, then O3 at 100 Pa for 10 s, each followed by 5 s in vacuum.", "method": {"slab": "The slab was cut from the crystal at rev-vdW-DF2's lattice (a = 3.149 Å), and is 9.7 Å thick, with its lowest 50% of atoms held. In rev-vdW-DF2 its surface energy is 8% above that of the lowest face that was tried, (110).", "dft": "Plane-wave PAW DFT in our DFT code. Each adsorbed fragment and each step was calculated alone on a slab about 11 to 14 Å wide. Learned potentials proposed poses and paths, and rev-vdW-DF2 gave the structures and the adsorbates' harmonic vibrations. r²SCAN+rVV10, optB88-vdW and RPBE are single points on those. optB88-vdW is close kin to rev-vdW-DF2, so their agreement shows little. RPBE has no dispersion, and can leave a molecule unbound on those structures, which acts as a false barrier to its landing, so its kinetics means little for bulky precursors.", "network": "The steps were listed by rule: the loss of each ligand, the scissions of small fragments, chosen transfers of H and of ligands, and the ways to volatile products. A step outside that list may be faster. A metal complex or silane that any of our cycles doses is taken only in the pose in which it lands, even where a step makes it on the face. Some have a form that is lower by 0.2 to about 2 eV, so such a step can be far too slow. A larger ligand breaks down only by the one or two routes that a rough search with the learned potential PET-MAD found easiest, and takes H in one order. That choice matters: for one Ru precursor, adding other cycles' carbon fragments cut the growth 7 to 600 times, and the precursor's own deposition thousands of times.", "rates": "Harmonic transition-state theory, on the adsorbates' own modes less a saddle's lowest, with those under 50 cm⁻¹ raised to that, and ideal gases with their full entropy. There's no tunnelling, and equivalent paths count once. Diffusion and a molecule's landing in its adsorbed state are assumed to have no barrier. An atom joins or leaves a solid, with no barrier, as a bare adatom. On a flat face a lone one usually lies well above the solid, so the last ligand may leave more easily at a real step or island. A metal atom can also do so with one of the face's O, as at a kink, and in a further run with one halogen. Either can give etching, which may or may not be real. Where DFT's layers of a compound film's own elements, or of Al or Zn, gather into islands, atoms also pass straight between those and the solids, which can speed etching as well as growth, though a step's values are a lone adatom's. Other atoms first have to leave theirs.", "simulation": "Our own mean-field rate equations, with 15 sites a nm² and nothing fitted to measurements, ran from the clean face for up to 100 cycles. Residues can go on building up for thousands, so even a growth that isn't marked as still changing may later fall, or stop. By-products never return, one with a metal, Si or B but no C or H leaves no faster than its vapour pressure in that functional allows (where it isn't also a reactant, and the calculated solids and 100 Pa of O2 can make it up; RPBE's is often many powers of ten above the others', and can give false etching), and the face keeps its structure. In a cycle, residues stay on top and block the face, and a solid that their chemical potentials favour is only noted. The precursor was also run by itself, on the steps that all its cycles on this face share, and once more with its metal's carbides, nitrides, oxides and phosphides free to grow and one atomic layer of the film within reach. Any carbon of its own can also become graphite, with no barrier, in a third such run, and in no other. In those three its own O, and its N except on a nitride, are crowded as its other fragments are. No other solid has a surface of its own, so the model can miss the growth of an oxide that ends a real window. The cycles ended sooner only where they repeated exactly, or were very slow to integrate. Any others are marked as still changing if their deposit varied by over 5% plus 0.005 atoms a nm² in the last 30, unless they swing. A swing's mean can depend on the time steps. Bare foreign adatoms that are under 1e-20 a site name no solid, unless the face also holds islands of them, or bare carbon chains.", "crowding": "A fragment's binding weakens as in DFT's layers of it, or of one with the same two or more atoms other than H, and steeply beyond the densest, which a small cell can make too sharp for a large ligand. Any other, and NH3, is raised by the layer's spreading pressure times its van der Waals footprint, and if it's volatile by at most its binding. Any attraction in DFT's layers is left out, unless single atoms gather into islands. A gas with a calculated vapour pressure counts as volatile above 1e-4 Pa, a sharp switch that can itself start or stop the growth. Only this cycle's own layers lend their curves, so another cycle on this face may crowd the same fragment differently. A molecule that may lie on top of the layer takes almost no room, so one that evaporates slowly can pile up past a layer. A metal complex's saddle is raised as its reactants are, and any other by the mean of its two sides. There are no hydrogen bonds between unlike species, so NH3 and H2O are hindered too much. In 5678 of our rev-vdW-DF2 calculations of a fragment or a saddle in a layer of another, made after this rule was chosen, the mean rise was 0.52 eV, and 0.80 eV by this rule, whose mean error was 0.50 eV (77% of the rises' mean size). 40% of those layers were of O, CO, Cl or F, and 75% on pure metals. A full layer can jam, since a step's products need their whole size in it, which can give a false lack of growth. Growth can be very sensitive to those sizes: making one residue 7% smaller cut one cycle's a hundredfold, and giving fragments that differ only in H their own sizes, in place of one, moved some onsets by over 200 K, in several functionals alike. The model also assumes that H crowds only H, that bare metal atoms crowd only each other, that a co-reactant's own O, N, halogen, Si, B, Al or Zn species crowd only each other (but for O beside a halide or oxide precursor), and that all the rest crowd each other. In DFT's layers those groups do crowd each other. The assumption stands in for a real layer's defects and for reactions on top of it, so the groups' amounts can add up to more than a real face holds. One further run has a single group. Where a layer was calculated in two cells, and its lone fragment binds more strongly in the wider one than in the narrower, that gain is left out, as is any smaller repulsion. Here an adsorbed metal atom with two or more O and nothing else is crowded as those O are, since by its footprint it would take the place of a layer of O. DFT's few cells of such oxides among O crowd them less than that, so their escape may be underestimated."}, "checks_against_measurements": ["This model missed our pass mark against published processes (70% of each outcome right, and temperatures within 50 K, better than guessing their median and 75% in order). So did an earlier version, whose cases guided its changes. It ran at its own doses, on flat faces, and is fitted to no case, but wasn't built blind to any. Growth counted, self-limited or not, at any temperature that the paper tried, unless one foreign solid stayed favoured. The figures are rev-vdW-DF2's. Its new cases are too few for a pass. Of 6 processes that grew the metal, it grew it in 3, but all of those are just old cases with one more dose. In 6 that grew an oxide or a nitride, it grew no metal, but nothing else either. For 7 precursors, its temperatures of decomposition were a mean 219 K from the published ones (42% of the absolute temperature; +162 K with its sign), or 120 K (23%; +40 K) if their carbon can become graphite, against 85 K for guessing their median. Many of the published ones are only upper bounds, and one is disputed. On the old cases, which are no test of the changes, it grew the metal in 19 of the 24 that did (RPBE in 4, and rev-vdW-DF2 in 2 if every adsorbate crowds every other), and wrongly in 3 of the 11 that didn't. It was off by 78 K (16%; +58 K) in 18 lowest reported temperatures of growth, against 47 K for guessing, and by 267 K (50%; +255 K) in 8 of decomposition, or 126 K (24%; +37 K) with graphite, against 86 K. Temperatures outside 50 to 650 °C count as those ends, and without graphite 9 of the 15 precursors didn't decompose below 650 °C. Most of the processes that grew the metal burn the ligands of Ru, Rh or Ir, and none confirms the model's growth from a chloride, or of a silicide or an aluminide.", "The model also missed our pass mark on published processes for Co, Cu, Ni, Pt, W and four nitrides, with no silicide or aluminide among them. They were listed beforehand, but the model was then changed after runs on closely related cycles, and a few weren't calculated. In rev-vdW-DF2 it grew the metal in 13 of 15 that did (7 if every adsorbate crowds every other, and 4 in RPBE), though two of those were only a Cu precursor's own decomposition. The count stayed at 13 until more of nitrogen's steps were added, which made it 14, but that came after these results had been seen, so the gain is no test. It grew the metal in just 2 of 12 more that had been set aside as poorer tests. It grew a conducting nitride in 2 of 10 that did, and only from 450 °C. Of 28 that gave an oxide, another nitride or nothing, it wrongly grew the conductor in 11 (4 with that crowding), and nothing in 14. With O₂ or O₃ as the only co-reactant, all 12 processes of Co, Cu, Ni and W really gave oxides, but it gave the metal in 7. It was off by a mean 122 K (23% of the absolute temperature; +89 K with its sign) in 11 lowest reported temperatures of growth, most of all on the nitrides, against 79 K for guessing their median. In 11 temperatures of decomposition, many only bounds and none on Cu or Ni, it was off by 264 K (51%; +264 K), or 135 K (26%; +84 K) with graphite, against 66 K. Those figures count as 650 °C the 2 that didn't grow below that, and the 7 that didn't decompose (1 with graphite).", "Against the tabulated enthalpies of 26 whole reactions of 12 precursors (halides, carbonyls and RuO₄), for each molecule of precursor, the mean absolute error was 1.57 eV (47% of the mean size) in rev-vdW-DF2, 1.59 (47%) in r²SCAN+rVV10, 1.94 (57%) in optB88-vdW and 1.76 (52%) in RPBE. Every one was too far uphill in every method, so the methods' spread doesn't show this error. VASP repeated three of them in all but RPBE, and was a further 0.05 to 0.36 eV uphill (2% to 13% of the error). In rev-vdW-DF2, 93 differences between them of over 0.3 eV (5.1 on average) were 15% off, and 95% had the right sign. So rev-vdW-DF2 missed our pass mark (0.5 eV and 15%). For 3 that burn two precursors' ligands, the mean absolute error was 5.53 eV (8.9% of the mean size) in rev-vdW-DF2, 4.46 (7.1%) in r²SCAN+rVV10, 5.67 (9.1%) in optB88-vdW and 4.88 (7.8%) in RPBE. So rev-vdW-DF2 missed our pass mark (the same).", "Against 15 barriers of small molecules on Ru, Rh, Ir and NiAl, derived from measurements (three are those of functionals that match molecular beams, one of them RPBE), the mean absolute error was 0.41 eV (46% of the mean size) in rev-vdW-DF2, 0.50 (55%) in r²SCAN+rVV10, 0.35 (39%) in optB88-vdW and 0.16 (18%) in RPBE. On average rev-vdW-DF2 put the 7 from the gas 0.56 eV (77%) too low, the 5 splittings on the surface 0.29 eV (31%) too low and the 3 recombinations 0.28 eV (22%) too high. In rev-vdW-DF2, 29 differences between them of over 0.2 eV (0.87 on average) were 58% off, and 86% had the right sign. So rev-vdW-DF2 missed our pass mark (0.2 eV and 25%, with differences under 50% off and 85% right in sign). RPBE met it. Trends between faces are barely tested. No measured case had a halogen, a precursor or a large ligand, or was on Mo or a silicide.", "Against 9 binding energies of H, O and small molecules on Ru, Rh and Ir, derived from measurements, the mean absolute error was 0.33 eV (29% of the mean size) in rev-vdW-DF2, 0.49 (43%) in r²SCAN+rVV10, 0.33 (29%) in optB88-vdW and 0.29 (25%) in RPBE. In rev-vdW-DF2, all of them were too strong. RPBE's error is mostly that of NH₃ and two alkanes, which it binds too weakly or not at all. In rev-vdW-DF2, 7 differences between them of over 0.2 eV (0.61 on average) were 25% off, and 100% had the right sign. So rev-vdW-DF2 missed our pass mark (0.2 eV and 25%, with differences under 50% off and 85% right in sign). Trends between faces are barely tested. No measured case had a halogen, a precursor or a large ligand, or was on Mo or a compound."], "this_network": {"fragments": 78, "steps": {"with a saddle": 135, "with no saddle on their lowest proposed path": 2, "with an estimated top": 2, "dropped, since a fragment of theirs falls apart by itself": 2}, "layers": 11}, "how_steps_are_given": "Each functional's list is the reaction energy and the barrier (electronic, in eV), and log10 of the rate constant per second at 200, 300 and 400 °C. All are for the bare face, and count from reactants that lie apart, so crowding changes them. A rate is the constant times each reactant's coverage, and a landing's is for one site at its dose's pressure. The bonds and the prefactor are rev-vdW-DF2's, and the prefactor goes with the electronic barrier at 300 °C. The lists of fastest steps rank only scissions, chosen transfers and desorption, and not additions or most other reverse steps, which may be faster.", "cycle": {"simulation": "rev-vdW-DF2's at 375 °C", "outcome": "self-limited growth", "its last cycle's balance for each Mo atom, to two figures, without traces but with side reactions, which an endless supply of gas can make huge": "Mo(PhEt)2(g) + 1.1e+06 O3(g) → Mo(s) + 0.23 PhEt(g) + 1.5 cyclo[C(CHCH2)CHCHCHCHCH](g) + 1.7 CO2(g) + 0.08 CO(g) + 2.7 H2(g) + 1.6e+06 O2(g)", "doubt": "For its gases to leave at 375 °C, the model's crowding has to weaken their binding: O2's by at least 5.2 eV. On a real face they may stay, or react in another way.", "route": "One closed route along that cycle's net flows, for one unit of Mo. Others run beside it, so its net reaction needn't be the balance. On balance this route takes up no O3.", "net": {"reaction": "Mo(PhEt)2(g) → Mo(s) + 2 cyclo[C(CHCH2)CHCHCHCHCH](g) + 2 H2(g)", "electronic energy, and free energy at 200, 300 and 400 °C with each gas at 1 bar, in eV": {"rev-vdW-DF2": [1.46, -1.24, -1.72, -2.19], "r²SCAN+rVV10": [1.77, -0.93, -1.41, -1.88], "optB88-vdW": [1.3, -1.4, -1.87, -2.35], "RPBE": [0.83, -1.88, -2.35, -2.82]}, "agreement": "The functionals agree on the sign at 300 °C, where they differ by up to 0.94 eV, or 51% of its mean size.", "by_other_methods": {"about": "Enthalpy at 298 K, partly from measurement. The gases and the solid's free atoms are in each method, in Gaussians, with rev-vdW-DF2's vibrations. The atoms condense by their elements' measured enthalpies of sublimation (CRC Handbook, 2000), and a compound forms from its elements in rev-vdW-DF2. It has no spin–orbit coupling, whose lowering of a heavy atom would put deposition further downhill. No rate or simulation uses it. Against the tabulated enthalpies of 12 reductions of gaseous halides and oxides by H₂, the mean absolute error was 0.46 eV (20% of the mean size) in ωB97M-V, 0.55 (23%) in ωB97M(2) and 0.35 (15%) in CCSD(T). So ωB97M-V missed our pass mark (0.5 eV and 15%). On the 26 reactions by which the slabs' methods were checked, the mean absolute error was 0.72 eV (21% of the mean size) in ωB97M-V, 0.85 (25%) in ωB97M(2) and 0.32 (9.4%) in CCSD(T). On the 3 that burn ligands, the mean absolute error was 1.68 eV (2.7% of the mean size) in ωB97M-V, 1.68 (2.7%) in ωB97M(2) and 0.32 (2.1%) in CCSD(T) (on the 1 that gave a value). No scored case had Rh or Ir.", "enthalpy_at_25_°C_eV": {"CCSD(T)": 1.08, "ωB97M-V": 0.65, "ωB97M(2)": 1.57}}}, "doses": [{"dose": "Mo(PhEt)2", "sum": "Mo(PhEt)2(g) → Mo(s) + 2 cyclo[C(CHCH2)CHCHCHCHCH](g) + 2 H2(g)", "steps": [{"step": "Mo(PhEt)2(g) → Mo(PhEt)2*", "rev-vdW-DF2": [-2.61, 0.0, 3.7, 3.6, 3.6], "r²SCAN+rVV10": [-3.02, 0.0, 3.7, 3.6, 3.6], "optB88-vdW": [-2.61, 0.0, 3.7, 3.6, 3.6], "RPBE": [0.31, 0.31, -3.7, -3.2, -2.9]}, {"step": "Mo(PhEt)2* → Mo(cyclo[C(CHCH3)CHCHCHCHCH])(PhEt)* + H*", "note": "Its top isn't a converged saddle, but is held where a learned potential's was.", "rev-vdW-DF2": [-3.34, 0.0, 13.0, 13.1, 13.1], "r²SCAN+rVV10": [-3.68, 0.0, 13.0, 13.1, 13.1], "optB88-vdW": [-3.11, 0.0, 13.0, 13.1, 13.1], "RPBE": [-2.86, 0.0, 13.0, 13.1, 13.1], "log10_prefactor": 13.1}, {"step": "Mo(cyclo[C(CHCH3)CHCHCHCHCH])(PhEt)* → Mo(PhEt)* + cyclo[C(CHCH3)CHCHCHCHCH]*", "rev-vdW-DF2": [-0.32, 0.48, 7.7, 8.6, 9.2], "r²SCAN+rVV10": [-0.33, 0.51, 7.4, 8.3, 9.0], "optB88-vdW": [-0.43, 0.43, 8.2, 9.0, 9.5], "RPBE": [-0.88, 0.43, 8.2, 9.0, 9.6], "bonds_at_the_saddle": "Mo–C 2.95 Å", "log10_prefactor": 12.8}, {"step": "Mo(PhEt)* → Mo(cyclo[C(CHCH3)CHCHCHCHCH])* + H*", "rev-vdW-DF2": [-0.24, 0.47, 9.0, 9.5, 9.9], "r²SCAN+rVV10": [-0.28, 0.45, 9.3, 9.7, 10.1], "optB88-vdW": [-0.24, 0.59, 7.8, 8.5, 9.0], "RPBE": [-0.04, 1.02, 3.2, 4.7, 5.8], "bonds_at_the_saddle": "C–H 1.48 Å", "log10_prefactor": 13.7}, {"step": "Mo(cyclo[C(CHCH3)CHCHCHCHCH])* → Mo* + cyclo[C(CHCH3)CHCHCHCHCH]*", "note": "Its lowest proposed path only rose, with no saddle, so the barrier is a lower bound for that path.", "rev-vdW-DF2": [0.23, 1.14, 1.5, 3.4, 4.8], "r²SCAN+rVV10": [0.22, 1.13, 1.6, 3.5, 4.9], "optB88-vdW": [0.25, 1.24, 0.4, 2.5, 4.0], "RPBE": [0.63, 1.66, -4.1, -1.1, 0.9], "log10_prefactor": 13.5}, {"step": "cyclo[C(CHCH3)CHCHCHCHCH]* → cyclo[C(CHCH2)CHCHCHCHCH]* + H*", "times": "2", "rev-vdW-DF2": [-0.31, 0.41, 10.6, 11.1, 11.4], "r²SCAN+rVV10": [-0.44, 0.42, 10.5, 11.0, 11.3], "optB88-vdW": [-0.23, 0.47, 10.0, 10.5, 11.0], "RPBE": [-0.13, 0.44, 10.3, 10.8, 11.2], "bonds_at_the_saddle": "C–H 1.54 Å", "log10_prefactor": 14.7}, {"step": "cyclo[C(CHCH2)CHCHCHCHCH]* → cyclo[C(CHCH2)CHCHCHCHCH](g)", "times": "2", "rev-vdW-DF2": [3.16, 3.16, -15.4, -9.3, -5.2], "r²SCAN+rVV10": [3.64, 3.64, -20.4, -13.5, -8.7], "optB88-vdW": [2.96, 2.96, -13.3, -7.6, -3.7], "RPBE": [1.12, 1.12, 6.3, 8.6, 10.1], "log10_prefactor": 18.4}, {"step": "2 H* → H2*", "times": "2", "rev-vdW-DF2": [0.9, 1.0, 2.9, 4.7, 6.0], "r²SCAN+rVV10": [1.05, 1.12, 1.6, 3.7, 5.1], "optB88-vdW": [0.91, 1.03, 2.6, 4.5, 5.8], "RPBE": [0.9, 1.0, 2.9, 4.7, 6.0], "bonds_at_the_saddle": "H–H 1.21 Å", "log10_prefactor": 13.5}, {"step": "H2* → H2(g)", "times": "2", "rev-vdW-DF2": [0.22, 0.22, 12.4, 12.7, 12.9], "r²SCAN+rVV10": [0.3, 0.3, 11.6, 12.0, 12.3], "optB88-vdW": [0.19, 0.19, 12.8, 13.0, 13.1], "RPBE": [0.03, 0.03, 13.0, 13.1, 13.1], "log10_prefactor": 14.7}, {"step": "Mo* → Mo(s)", "reaction_energy_eV": {"rev-vdW-DF2": -0.21, "r²SCAN+rVV10": -0.24, "optB88-vdW": -0.19, "RPBE": -0.17}}]}]}, "competing_reactions": {"fastest_steps_of_each_reactant_and_ligand": {"Mo(PhEt)2*": [{"step": "Mo(PhEt)2* → Mo(cyclo[C(CHCH3)CHCHCHCHCH])(PhEt)* + H*", "values": "as above"}, {"step": "Mo(PhEt)2* → Mo(PhEt)* + PhEt*", "rev-vdW-DF2": [-3.13, 0.15, 11.0, 11.3, 11.5], "r²SCAN+rVV10": [-3.42, 0.21, 10.3, 10.8, 11.1], "optB88-vdW": [-2.97, 0.1, 11.5, 11.7, 11.9], "RPBE": [-3.24, 0.05, 12.1, 12.2, 12.3], "bonds_at_the_saddle": "Mo–C 2.90 Å", "log10_prefactor": 12.6}, {"step": "Mo(PhEt)2* + O* → Mo(PhEt)* + cyclo[C(CH2CH3)CHCH(O)CHCHCH]*", "note": "Its top isn't a converged saddle, but is held where a learned potential's was.", "rev-vdW-DF2": [-1.99, 6.5, 7.6, 8.3], "r²SCAN+rVV10": [-2.28, 0.49, 7.0, 8.0, 8.6], "optB88-vdW": [-1.85, 0.56, 6.3, 7.4, 8.1], "RPBE": [-2.31, 0.44, 7.6, 8.4, 9.0], "log10_prefactor": 12.3}, {"step": "Mo(PhEt)2* → Mo(PhEt)2(g)", "rev-vdW-DF2": [2.61, 2.61, -10.8, -5.8, -2.3], "r²SCAN+rVV10": [3.02, 3.02, -15.1, -9.3, -5.3], "optB88-vdW": [2.61, 2.61, -10.7, -5.7, -2.3], "RPBE": [-0.31, 0.0, 13.0, 13.1, 13.1], "log10_prefactor": 17.2}], "PhEt*": [{"step": "PhEt* → cyclo[C(CHCH3)CHCHCHCHCH]* + H*", "rev-vdW-DF2": [0.26, 11.3, 11.6, 11.9], "r²SCAN+rVV10": [-0.59, 0.27, 11.2, 11.5, 11.8], "optB88-vdW": [-0.57, 0.3, 10.9, 11.3, 11.5], "RPBE": [-0.5, 0.33, 10.6, 11.0, 11.3], "bonds_at_the_saddle": "C–H 1.56 Å", "log10_prefactor": 13.9}, {"step": "PhEt* + O* → cyclo[C(CHCH3)CHCHCHCHCH]* + OH*", "rev-vdW-DF2": [0.09, 0.72, 6.5, 7.6, 8.4], "r²SCAN+rVV10": [0.05, 0.75, 6.2, 7.4, 8.2], "optB88-vdW": [0.03, 0.74, 6.3, 7.4, 8.3], "RPBE": [-0.1, 0.66, 7.2, 8.2, 8.9], "bonds_at_the_saddle": "C–H 1.50 Å, H–O 1.29 Å", "log10_prefactor": 13.9}, {"step": "PhEt* → PhEt(g)", "rev-vdW-DF2": [2.04, 2.04, -4.0, -0.1, 2.6], "r²SCAN+rVV10": [2.41, 2.41, -7.9, -3.3, -0.1], "optB88-vdW": [1.88, 1.88, -2.3, 1.3, 3.8], "RPBE": [0.08, 0.08, 13.0, 13.1, 13.1], "log10_prefactor": 17.9}]}, "the_precursor_alone": {"about": "One dose and purge of the precursor on the clean face at 400 °C, in rev-vdW-DF2's simulation.", "gases_given_off_less_taken_up_per_nm2": {"H2(g)": 9.9, "Mo(PhEt)2(g)": -2.1, "cyclo[C(CHCH2)CHCHCHCHCH](g)": 1.7, "PhEt(g)": 0.41}, "left_on_each_nm2": {"C2*": 2.2, "CCCHCHCC*": 2.0, "Mo*": 0.97}, "one_of_its_routes": "Mo(PhEt)2(g) → Mo(s) + 2 cyclo[C(CHCH2)CHCHCHCHCH](g) + 2 H2(g)", "steps": [{"step": "Mo(PhEt)2(g) → Mo(PhEt)2*", "values": "as above"}, {"step": "Mo(PhEt)2* → Mo(cyclo[C(CHCH3)CHCHCHCHCH])(PhEt)* + H*", "values": "as above"}, {"step": "Mo(cyclo[C(CHCH3)CHCHCHCHCH])(PhEt)* → Mo(PhEt)* + cyclo[C(CHCH3)CHCHCHCHCH]*", "values": "as above"}, {"step": "Mo(PhEt)* → Mo(cyclo[C(CHCH3)CHCHCHCHCH])* + H*", "values": "as above"}, {"step": "Mo(cyclo[C(CHCH3)CHCHCHCHCH])* → Mo* + cyclo[C(CHCH3)CHCHCHCHCH]*", "values": "as above"}, {"step": "cyclo[C(CHCH3)CHCHCHCHCH]* → cyclo[C(CHCH2)CHCHCHCHCH]* + H*", "times": "2", "values": "as above"}, {"step": "cyclo[C(CHCH2)CHCHCHCHCH]* → cyclo[C(CHCH2)CHCHCHCHCH](g)", "times": "2", "values": "as above"}, {"step": "2 H* → H2*", "times": "2", "values": "as above"}, {"step": "H2* → H2(g)", "times": "2", "values": "as above"}, {"step": "Mo* → Mo(s)", "values": "as above"}]}, "by_thermodynamics": {"about": "Each reactant's most favourable overall reaction by itself or with the film, whatever its rate, among the calculated solids and this network's gases, by rev-vdW-DF2's free energy at 300 °C.", "Mo(PhEt)2": {"reaction": "31 Mo(s) + Mo(PhEt)2(g) → 16 Mo2C(s) + 10 H2(g)", "electronic energy, and free energy at 200, 300 and 400 °C with each gas at 1 bar, in eV": {"rev-vdW-DF2": [-8.81, -16.41, -17.45, -18.54], "r²SCAN+rVV10": [-7.02, -14.62, -15.66, -16.75], "optB88-vdW": [-8.04, -15.63, -16.67, -17.76], "RPBE": [-4.61, -12.21, -13.25, -14.34]}, "agreement": "The functionals agree on the sign at 300 °C, where they differ by up to 4.20 eV, or 27% of its mean size."}, "O3": {"reaction": "3/2 Mo(s) + O3(g) → 3/2 MoO2(s)", "electronic energy, and free energy at 200, 300 and 400 °C with each gas at 1 bar, in eV": {"rev-vdW-DF2": [-10.72, -9.65, -9.43, -9.23], "r²SCAN+rVV10": [-11.53, -10.45, -10.24, -10.03], "optB88-vdW": [-11.21, -10.13, -9.92, -9.71], "RPBE": [-9.26, -8.18, -7.97, -7.76]}, "agreement": "The functionals agree on the sign at 300 °C, where they differ by up to 2.27 eV, or 24% of its mean size."}}, "decomposition_in_the_gas": {"method": "Single points in Gaussian bases in our DFT code, on PBE0-D3(BJ) structures, for the single steps that a search with the learned potential OrbMol-v2 found likeliest. Saddles have transition-state theory's rates, and bonds that break without one a ceiling, from rejoining at every collision. The rates are for 10 Pa of the vapour in 100 Pa of N2, and are forward ones alone, so less is lost where the products rejoin. Surfaces, chains and routes of several steps aren't counted, and can be far faster. Against 5 measured rates of silanes' and aluminium alkyls' eliminations at high pressure, the rates were off by a mean factor of 18.1 in ωB97M-V, 19.8 in PBE0-D3(BJ) and 86.0 in r²SCAN-D4. As free-energy barriers, in ωB97M-V, 8 differences between them of over 0.2 eV (0.68 on average) were 29% off, and 100% had the right sign. So ωB97M-V missed our pass mark (tenfold, with differences under 50% off and 85% right in sign). No transition metal's rate was checked, nor the slowing at low pressure. These rates aren't in the simulation.", "Mo(PhEt)2": {"fastest_at_400_°C": "Mo(PhEt)2 → Mo(cyclo[C(CH2)CHCHCHCHCH])(PhEt) + CH3", "log10 of a ceiling on the calculated channels' forward rate per second at 200, 300 and 400 °C": {"ωB97M-V": [-14.9, -8.8, -4.5], "PBE0-D3(BJ)": [-14.3, -8.4, -4.2], "r²SCAN-D4": [-11.4, -6.0, -2.1], "ωB97M(2)": [-17.5, -11.0, -6.4]}}, "O3": {"fastest_at_400_°C": "O3 → O2 + O", "log10 of a ceiling on the calculated channels' forward rate per second at 200, 300 and 400 °C": {"ωB97M-V": [0.5, 1.8, 2.7], "PBE0-D3(BJ)": [0.5, 1.8, 2.7], "r²SCAN-D4": [-1.4, 0.2, 1.4], "ωB97M(2)": [0.3, 1.6, 2.5], "CCSD(T)": [-1.6, 0.1, 1.3]}}}}, "simulated_growth": {"about": "Simulated every 25 °C. Growth is the metal's atoms a nm² in the last cycle, and counts from 0.15. It's unlimited, as in chemical vapour deposition, if it's over 30 or if a dose of the precursor by itself still deposits over a quarter as much after 200 to 1,900 s of it, on the shared steps, which lack any traps or routes that this cycle's add. That deposit may then still be changing, by tenfold or more. What one reactant deposits otherwise is named at about that share, and etching is a net loss of the metal. Such rates assume an endless supply of gas. Self-limited growth needn't be saturated, since the cycle may clear the residues that stop a reactant by itself. A window is where growth is self-limited, the metal's share of the deposit is within 9 at.% of the film's, the precursor doesn't go on depositing with its residues, and no foreign solid is named. One is named only if it's favoured at the end of every dose (in unlimited growth, of the precursor's), among the elements and the incomplete set of compounds, nearly all binary, that were calculated. The face also has to hold over one atom a nm² of each of its foreign elements, even if only in whole ligands, so a solid may be favoured within a window too. Of several, the one that gains most for each of its atoms is named, though another may be more stable. Wherever growth passed those tests as self-limited, up to five cycles were also run with the precursor's dose 100 times as long, and likewise with that of any co-reactant with Al or Zn. The precursor's part of a deposit is its metal, and that co-reactant's is all the rest. Unless that part was then under 4.5 atoms a nm², or under 7.5 times the usual growth, whole runs followed with the dose 10 and 100 times as long, and one that swings gives its mean. A rise from one length to the next is steep if each usual dose's length adds over 0.15 atoms a nm², and over a quarter of the usual growth. Growth doesn't count as self-limited where that part passes 45 atoms a nm² (80 for the precursor on a metal, with a co-reactant of Si or B, or with one of Al or Zn where the precursor alone deposits under 0.15) with or after a steep rise, even if it then levels off. Where the hundredfold dose gave under 45, but over 13.5 and over 22.5 times the usual growth, a dose 1,000 times as long was run too, which counts only if its own rise is steep. All those runs start from the clean face, which a longer dose can poison sooner, so a rise can be missed. The amounts are given up to 400 °C, and not for the further runs. All four functionals put every checked deposition from a halide, a carbonyl or RuO4 too far uphill, by about half of its enthalpy's mean size, so a lack of growth, or etching, may be false even where they agree.", "doubt": "With O2 or O3 alone, all 12 checked published processes of Co, Cu, Ni and W gave oxides, which can't grow in these cycles, so the growth of metallic Mo is probably false. At 275 °C in rev-vdW-DF2; 275 °C in optB88-vdW the deposit rises in step with the precursor's dose, though the precursor alone deposits almost nothing. That run has only the shared steps, and may crowd the precursor's own O, N or Si differently, so either result may be false. As the precursor lands, a ligand already lets go of much of its hold on the metal, so its binding includes that, and its first barriers aren't those of the whole molecule. Whether a search finds such a form is partly chance, and can make similar precursors' binding differ by over 2 eV. The precursor's carbon has no sink in the model's main runs, so any that stays shuts the face, and limits the growth by assumption. A lack of deposition by the precursor alone, or a window's upper end, is therefore no sign that it's stable. In the other limit, if its carbon can also become graphite with no barrier, which may be too easy, the precursor alone first goes on depositing at 50 °C in rev-vdW-DF2. Only bare C atoms and chains become graphite, so any other fragments can jam the face, and delay that by over 100 K. MoO3 leaves as fast as its vapour pressure in the model allows at 625 to 650 °C in rev-vdW-DF2; 350 °C in RPBE. That rate is an upper bound, and the pressure can be several powers of ten off, so any etching, onset or end of growth there is unsure. Growth counts as self-limited at 375 to 525 °C in rev-vdW-DF2; 375 to 575 °C in r²SCAN+rVV10; 400 to 525 °C in optB88-vdW, though it's unlimited at a lower temperature. Only thresholds tell the two apart, so it may still rise in step with the dose. Up to 400 °C the film is etched as MoO3 in only some functionals (350 °C in RPBE), so that may be their error. At 350 °C that gas's vapour pressure is about 1e-16 Pa in rev-vdW-DF2, 1e-20 Pa in r²SCAN+rVV10, 1e-17 Pa in optB88-vdW and 1e-5 Pa in RPBE. Near or below the simulated amounts of O*, DFT's layers rebuild the face or react, so their saturation is unsure, and a real face may go on reacting. Whether rev-vdW-DF2 has a window rests on which adsorbates are assumed to crowd each other.", "rev-vdW-DF2": {"°C": [100, 150, 200, 250, 300, 350, 400], "Mo in a cycle": [0, 0, 0, 0, 19, 11], "Mo from the precursor alone, with no sink for its carbon": [0, 0, 0], "the same if its residues can form solids": [0, 0, 0, 0, 0, 0], "Mo from the precursor alone, if its residues can form solids, and its carbon graphite, with no barrier": [59, 75], "atoms a nm² in a cycle with longer doses of Mo(PhEt)2": {"275 °C": {"times as long": [100], "Mo": [13, 120, 2000]}, "300 °C": {"times as long": [100], "Mo": [260, 1300]}, "350 °C": {"times as long": [100], "Mo": [19, 100, 240]}}, "C left in broken ligands by its first dose": [16, 16, 16, 16, 16, 16, 16], "at_250_°C_where_the_cycles_give_no_growth": {"left_on_each_nm2": {"MoO(PhEt)*": 1.9, "Mo*": 0.35, "MoO3*": 0.081}}}, "r²SCAN+rVV10": {"outcomes": {"50 to 75 °C": "no growth of Mo, with solid MoO2 favoured", "175 to 275 °C": "no growth of Mo, with solid MoO2 favoured", "300 °C": "growth, with solid MoO2 favoured; the deposit rises steeply with a longer dose of Mo(PhEt)2, to several layers", "325 to 350 °C": "unlimited growth, with solid MoC favoured", "375 to 550 °C": "self-limited growth", "575 °C": "self-limited growth; the precursor by itself deposits more if its residues can form Mo2C", "600 to 625 °C": "growth; the deposit rises steeply with a longer dose of Mo(PhEt)2, to several layers; the precursor by itself deposits more if its residues can form Mo2C", "650 °C": "growth; the deposit rises steeply with a longer dose of Mo(PhEt)2, to several layers; the precursor by itself deposits more if its residues can form MoC"}, "°C": [100, 150, 200, 250, 300, 350, 400], "Mo in a cycle": [0, 0, 0, 0, 35, 11], "Mo from the precursor alone, with no sink for its carbon": [0.0096, 0, 0], "the same if its residues can form solids": [0, 0, 0, 0, 0], "Mo from the precursor alone, if its residues can form solids, and its carbon graphite, with no barrier": [87], "atoms a nm² in a cycle with longer doses of Mo(PhEt)2": {"300 °C, where a longer dose's amounts are still changing": {"times as long": [100], "Mo": [400, 1500]}}, "C left in broken ligands by its first dose": [16, 16, 16, 16, 16, 16, 16], "at_275_°C_where_the_cycles_give_no_growth": {"left_on_each_nm2": {"MoO(PhEt)*": 1.9, "Mo*": 0.22}, "most_limiting_step": "The face is still slowly filling with C, of which the doses remove less than they bring."}}, "optB88-vdW": {"outcomes": {"50 to 250 °C": "no growth of Mo, with solid MoO2 favoured", "275 °C": "growth, with solid MoO2 favoured; the deposit rises steeply with a longer dose of Mo(PhEt)2, to several layers", "325 to 375 °C": "unlimited growth, with solid MoC favoured", "400 to 500 °C": "self-limited growth", "525 °C": "self-limited growth; the precursor by itself deposits more if its residues can form Mo2C", "550 to 575 °C": "growth; the deposit rises steeply with a longer dose of Mo(PhEt)2, to several layers; the precursor by itself deposits more if its residues can form Mo2C", "600 to 650 °C": "unlimited growth, with solid Mo2C favoured; the precursor by itself deposits more if its residues can form MoC"}, "°C": [100, 150, 200, 250, 300, 350, 400], "Mo in a cycle": [0, 0, 0, 0, 57, 21], "Mo from the precursor alone, with no sink for its carbon": [0, 0, 0, 0], "Mo from the precursor alone, if its residues can form solids, and its carbon graphite, with no barrier": [260], "atoms a nm² in a cycle with longer doses of Mo(PhEt)2": {"275 °C, where a longer dose's amounts are still changing": {"times as long": [100], "Mo": [310, 3700]}}, "C left in broken ligands by its first dose": [18, 16, 16, 16, 16, 16, 16], "at_250_°C_where_the_cycles_give_no_growth": {"left_on_each_nm2": {"MoO(PhEt)*": 1.9, "Mo*": 0.47, "MoO3*": 0.13}}}, "RPBE": {"outcomes": {"50 to 325 °C": "no growth of Mo, with solid Mo4O11 favoured", "350 °C": "etching, with solid Mo4O11 favoured", "375 to 475 °C": "no growth of Mo, with solid Mo4O11 favoured", "500 °C": "etching, with solid Mo4O11 favoured", "525 to 650 °C": "etching"}, "°C": [100, 150, 200, 250, 300, 350, 400], "Mo in a cycle": [0, 0, 0, 0, 0, -3.3, 0], "Mo from the precursor alone, with no sink for its carbon": [0, 0, 0, 0, 0.011, 0.014, 0.021], "Mo from the precursor alone, if its residues can form solids, and its carbon graphite, with no barrier": [0, 0, 0, 0, 0.011, 0.014, 0.021], "C left in broken ligands by its first dose": [0.0081, 0.014, 0.025, 0.042, 0.046, 0, 0], "at_400_°C_where_the_cycles_give_no_growth": {"left_on_each_nm2": {"Mo*": 1.9, "MoO(PhEt)*": 0.95}, "most_limiting_step": "The face is still slowly filling with C, of which the doses remove less than they bring."}}}, "one_simulated_cycle": {"about": "Cycle 5 of rev-vdW-DF2's simulation at 375 °C, on each nm². Only the largest amounts are given.", "doses": [{"dose": "Mo(PhEt)2", "gases_given_off_less_taken_up": {"H2(g)": 34, "cyclo[C(CHCH2)CHCHCHCHCH](g)": 21, "Mo(PhEt)2(g)": -14, "CO2(g)": 6.0, "PhEt(g)": 3.2, "CO(g)": 1.1}, "left_after_its_purge": {"MoO2*": 3.0, "CCCHCHCC*": 2.5, "O*": 1.4, "C2*": 1.1, "MoO3*": 1.1, "Mo*": 0.84}}, {"dose": "O3", "gases_given_off_less_taken_up": {"O2(g)": 22000000, "O3(g)": -15000000, "CO2(g)": 18, "H2(g)": 2.5}, "left_after_its_purge": {"O*": 12, "MoO3*": 3.1, "MoO2*": 0.98, "Mo*": 0.84}}]}, "simulated_window_up_to_400_°C": {"rev-vdW-DF2": "375 to 400 °C", "r²SCAN+rVV10": "375 to 400 °C", "optB88-vdW": "400 °C", "RPBE": "none", "agreement": "The functionals disagree on whether there is one.", "rev-vdW-DF2, if every adsorbate crowds every other": "none", "what the precursor's own deposition leaves of each window if its carbon can also become graphite with no barrier": {"rev-vdW-DF2": "none", "r²SCAN+rVV10": "none", "optB88-vdW": "none"}, "caveat": "Within rev-vdW-DF2's window, a long dose of the precursor by itself favours solid C. It might go on decomposing on that solid, which the model can't show, so a real window may end far lower.", "solids_within_a_cycle": "At 375 °C rev-vdW-DF2 favours solid MoC after Mo(PhEt)2, by 0.31 eV an atom; and MoO2 after O3, by 1.54 eV an atom. The model keeps such atoms on top, for another dose to remove, so a real film may be less pure, or that solid."}}